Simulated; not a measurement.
{"formula": "La2Ag3Zn4In", "space_group": "P-4m2", "property": "Bader charges", "method": {"name": "r²SCAN, with Bader's analysis of the density", "program": "our DFT code", "known_error": "In our tests on over 100 crystals, our DFT code's and VASP's mean charges of an element differed by 0.01 e in the median, and by about 0.3 e at most, in perchlorates, where our DFT code's match a calculation with all the electrons."}, "notes": ["Sites are numbered by element in the order of the structure's list, and are given only where an element's atoms differ by 0.05 e or more.", "A Bader charge is not an oxidation state: in a salt it's usually smaller, and in an alloy it also counts how the atoms share the space.", "Our own script averages the atoms' charges, and gives any maximum of the density on a bond between two like atoms of a non-metal or metalloid to those atoms.", "Electrons between the atoms, as in an electride, count as an atom's unless the density has a maximum there."], "structure": {"cell": {"a": 4.397, "c": 11.087}, "sites": [["La", "2g", 0, 0.5, 0.2569], ["Ag", "1a", 0, 0, 0], ["Ag", "2g", 0, 0.5, 0.6278], ["Zn", "1c", 0.5, 0.5, 0.5], ["Zn", "1d", 0, 0, 0.5], ["Zn", "2g", 0, 0.5, 0.8585], ["In", "1b", 0.5, 0.5, 0]], "relaxed_in": "r²SCAN", "starting_structure": "a calculated one from the Alexandria database"}, "values": {"mean_charges_e": {"La": 1.56, "Ag": -0.75, "Zn": -0.17, "In": -0.19}, "charges_of_unlike_sites_e": {"Ag1": -0.59, "Ag2": -0.83, "Zn1": -0.05, "Zn2": -0.05, "Zn3": -0.28}, "mean_basin_volumes_Å3": {"La": 24.0, "Ag": 23.5, "Zn": 18.0, "In": 23.9}}, "ground_state": {"method": "r²SCAN", "program": "our DFT code", "energy_above_hull_meV_per_atom": 54, "magnetic_order": "none"}, "run_times": {"this_property": ["Our DFT code, r²SCAN single point with Bader charges (10 atoms, 384 k-points): 42 s on 4 vCPUs (AMD EPYC)."]}}